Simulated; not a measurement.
{"material": "monolayer BiOCl on Ti(0001)", "family": "contacts to monolayer semiconductors", "design": {"channel": "BiOCl", "contact": "Ti", "face": null}, "system": "monolayer BiOCl on Ti(0001)", "channel": "BiOCl", "contact": "Ti", "contact_structure": "hcp", "contact_face": "(0001)", "method": "One unstrained sheet on a slab of the contact, relaxed in r²SCAN+rVV10 by our DFT code, with 0.1 eV of Gaussian smearing, from a structure that the learned potential PET-MAD had chosen and relaxed. The Fermi level and the electrostatic potential are from r²SCAN+rVV10 single points in our DFT code. The work of separation is from r²SCAN+rVV10 single points on the whole and its two parts, in our DFT code. The free sheet's HSE06 band edges, from our DFT code, with spin–orbit shifts from HSE06 runs with and without the coupling in our DFT code, are placed by the electrostatic potential at the sheet's innermost atoms. The values are the cells' weighted mean. The check against measurements used spin–orbit shifts from r²SCAN+rVV10 in VASP, and wasn't repeated with the shifts that are used here.", "check_against_measurements": {"summary": "Against published spectra of 18 monolayers on clean conductors (such as those of Bruix et al.), hole barriers were 0.20 eV off (root mean square, and 0.64 at worst), and the change from one channel to another 0.13 eV off, while three monolayer transistors' electron barriers (Xing et al. and Liu et al.) were 0.16 to 0.63 eV under the calculated ones. The change from one contact to another is much less sure: in those spectra it was 0.23 eV off, no better than predicting no change (0.20), and in devices, mostly of thicker flakes that were calculated as one sheet, it was 0.34 eV off against 0.42, a gain that rests on one laboratory's series, with only 5 of 14 large calculated changes measured at half their size or more. One more measured contact gave no result, as its relaxation didn't settle. A later comparison, with one spectrum each of MoSSe, WSSe, PtTe₂, phosphorene, arsenene and PbI₂ (such as that of Sakano et al.), was worse: their hole barriers were 0.38 eV off (0.73 for phosphorene), and a change of channel 0.41 eV, against 0.73 for predicting none. Beyond those, only the dichalcogenides of Mo and W, PtSe₂, InSe and GaSe were compared. The other properties, the metallic compounds and most of the other contacts weren't.", "properties": {"electron barrier": {"bar": "missed, with an error of 0.23 eV in a change of contact in spectra, against 0.20 for predicting no change, though it met the bar in devices and, over all the spectra, for a change of channel", "least_change_taken_as_resolved": "0.45 eV"}, "hole barrier": {"bar": "missed, with an error of 0.23 eV in a change of contact in spectra, against 0.20 for predicting no change, though it met the bar in devices and, over all the spectra, for a change of channel", "least_change_taken_as_resolved": "0.45 eV"}}, "failed": {"a barrier's change between two contacts, against spectra": "an error in a change of 0.23 eV, against a bar of 0.40 and 0.20 for predicting no change, though it beat that against devices"}}, "limits": "This is an ideal, clean and static contact to an undoped sheet, unlike a metal that is evaporated straight onto one. The free sheet's edges are moved rigidly, which leaves out the contact's screening of the gap and the mixing of their states. Barriers read from transistors can be far lower. Only pure Fe, Co and Ni have spin, and no charge density wave is looked for, though a contact's free top layer can relax into one. The sheet can shift one thin slab's work function by up to about 0.3 eV.", "caution": "Some of these results are doubtful; see the notes after them.", "definitions": "The electron barrier is the sheet's conduction edge less the Fermi level, and the hole barrier the Fermi level less its valence edge. The spacing is between the two facing planes of atoms. The work of separation parts the two without letting either relax.", "free_sheet": {"structure": "matlockite type", "lattice_A": [3.851, 3.851], "ionisation_energy_eV": 8.152, "electron_affinity_eV": 4.731}, "values": {"electron_barrier_eV": 2.321, "hole_barrier_eV": 1.101, "work_function_of_slab_underside_eV": 4.61, "vacuum_level_change_on_adding_sheet_eV": 2.509, "rigid_work_of_separation_J_per_m2": 5.324, "spacing_between_outer_planes_A": 1.793}, "cells": [{"contact_thickness": "4 planes", "contact_strains": [0.0343, -0.0341], "area_A2": 89.0, "weight": 0.5, "values": {"electron_barrier_eV": 2.31, "hole_barrier_eV": 1.111, "work_function_of_slab_underside_eV": 4.601, "vacuum_level_change_on_adding_sheet_eV": 2.507, "rigid_work_of_separation_J_per_m2": 5.284, "spacing_between_outer_planes_A": 1.793}, "largest_force_eV_per_A": 0.014, "structure_from_learned_potential": {"cell_A": [[3.851, 7.703, 0.0], [-7.703, 7.703, 0.0], [0.0, 0.0, 29.684]], "symbols": ["Bi", "Cl", "Bi", "O", "O", "Cl", "Bi", "Cl", "Bi", "O", "O", "Cl", "Bi", "Cl", "Bi", "O", "O", "Cl", "Bi", "Cl", "Bi", "O", "O", "Cl", "Bi", "Cl", "Bi", "O", "O", "Cl", "Bi", "Cl", "Bi", "O", "O", "Cl", "Ti", "Ti", "Ti", "Ti", "Ti", "Ti", "Ti", "Ti", "Ti", "Ti", "Ti", "Ti", "Ti", "Ti", "Ti", "Ti", "Ti", "Ti", "Ti", "Ti", "Ti", "Ti", "Ti", "Ti", "Ti", "Ti", "Ti", "Ti", "Ti", "Ti", "Ti", "Ti", "Ti", "Ti", "Ti", "Ti", "Ti", "Ti", "Ti", "Ti", "Ti", "Ti", "Ti", "Ti", "Ti", "Ti", "Ti", "Ti"], "positions_A": [[-2.287, 11.218, 21.218], [-0.443, 13.141, 22.471], [-0.503, 13.021, 18.679], [-2.354, 13.183, 19.81], [-0.543, 11.294, 19.878], [-2.125, 11.228, 15.664], [-2.438, 15.15, 21.217], [-0.433, 17.05, 22.684], [-0.459, 17.059, 18.839], [-2.145, 17.043, 20.064], [-0.372, 14.97, 19.649], [-2.568, 14.385, 15.597], [-2.406, 18.964, 21.18], [-0.414, 20.957, 22.488], [-0.359, 21.03, 18.697], [-2.308, 21.093, 19.574], [-0.494, 19.115, 19.72], [-1.381, 18.771, 15.685], [1.462, 7.628, 20.832], [3.543, 9.361, 22.509], [3.471, 9.664, 16.333], [1.5, 9.35, 19.65], [3.531, 7.374, 19.863], [1.213, 6.146, 15.63], [1.512, 11.054, 20.865], [3.421, 13.204, 22.484], [3.432, 13.154, 18.663], [1.446, 12.972, 19.563], [3.565, 11.413, 19.849], [1.828, 13.47, 15.664], [1.542, 15.111, 21.1], [3.291, 17.001, 22.484], [4.376, 17.328, 16.366], [1.261, 17.048, 20.027], [3.278, 14.954, 19.775], [0.268, 16.074, 15.663], [-2.42, 12.766, 13.789], [-0.797, 10.179, 13.826], [0.78, 7.74, 13.86], [2.418, 5.019, 13.82], [-3.678, 10.19, 13.968], [-2.056, 7.601, 13.892], [-0.413, 5.068, 13.922], [1.08, 2.542, 13.822], [-4.967, 7.653, 13.787], [-3.325, 4.97, 13.792], [-1.797, 2.493, 13.882], [-0.14, 0.038, 13.887], [-2.14, 11.126, 11.606], [-0.535, 8.559, 11.606], [1.07, 5.991, 11.606], [-5.028, 11.126, 11.606], [-3.424, 8.559, 11.606], [-1.819, 5.991, 11.606], [-0.214, 3.424, 11.606], [-6.312, 8.559, 11.606], [-4.707, 5.991, 11.606], [-3.103, 3.424, 11.606], [2.354, 8.559, 11.606], [-3.744, 13.694, 11.606], [-2.247, 12.838, 9.179], [-0.642, 10.271, 9.179], [0.963, 7.703, 9.179], [2.568, 5.135, 9.179], [-3.53, 10.271, 9.179], [-1.926, 7.703, 9.179], [-0.321, 5.135, 9.179], [1.284, 2.568, 9.179], [-4.814, 7.703, 9.179], [-3.21, 5.135, 9.179], [-1.605, 2.568, 9.179], [0.0, 0.0, 9.179], [-2.14, 11.126, 7.0], [-0.535, 8.559, 7.0], [1.07, 5.991, 7.0], [-5.028, 11.126, 7.0], [-3.424, 8.559, 7.0], [-1.819, 5.991, 7.0], [-0.214, 3.424, 7.0], [-6.312, 8.559, 7.0], [-4.707, 5.991, 7.0], [-3.103, 3.424, 7.0], [2.354, 8.559, 7.0], [-3.744, 13.694, 7.0]]}, "structure_after_dft": {"cell_A": [[3.851, 7.703, 0.0], [-7.703, 7.703, 0.0], [0.0, 0.0, 29.684]], "symbols": ["Bi", "Cl", "Bi", "O", "O", "Cl", "Bi", "Cl", "Bi", "O", "O", "Cl", "Bi", "Cl", "Bi", "O", "O", "Cl", "Bi", "Cl", "Bi", "O", "O", "Cl", "Bi", "Cl", "Bi", "O", "O", "Cl", "Bi", "Cl", "Bi", "O", "O", "Cl", "Ti", "Ti", "Ti", "Ti", "Ti", "Ti", "Ti", "Ti", "Ti", "Ti", "Ti", "Ti", "Ti", "Ti", "Ti", "Ti", "Ti", "Ti", "Ti", "Ti", "Ti", "Ti", "Ti", "Ti", "Ti", "Ti", "Ti", "Ti", "Ti", "Ti", "Ti", "Ti", "Ti", "Ti", "Ti", "Ti", "Ti", "Ti", "Ti", "Ti", "Ti", "Ti", "Ti", "Ti", "Ti", "Ti", "Ti", "Ti"], "positions_A": [[-2.309, 11.229, 21.137], [-0.474, 13.194, 22.39], [-0.504, 13.081, 18.632], [-2.366, 13.212, 19.74], [-0.546, 11.331, 19.775], [-2.124, 11.205, 15.655], [-2.436, 15.176, 21.152], [-0.425, 17.043, 22.579], [-0.466, 17.076, 18.792], [-2.176, 17.076, 19.978], [-0.422, 15.005, 19.641], [-2.596, 14.362, 15.604], [-2.442, 18.992, 21.142], [-0.392, 20.922, 22.421], [-0.394, 21.023, 18.673], [-2.312, 21.015, 19.625], [-0.445, 19.11, 19.702], [-1.378, 18.792, 15.658], [1.472, 7.634, 20.853], [3.538, 9.386, 22.459], [3.465, 9.692, 16.32], [1.478, 9.35, 19.66], [3.497, 7.372, 19.805], [1.266, 6.197, 15.605], [1.474, 11.072, 20.838], [3.411, 13.196, 22.447], [3.432, 13.175, 18.66], [1.433, 13.05, 19.544], [3.509, 11.419, 19.811], [1.853, 13.488, 15.65], [1.542, 15.127, 21.076], [3.271, 17.002, 22.436], [4.366, 17.318, 16.349], [1.28, 17.039, 19.938], [3.316, 14.959, 19.77], [0.244, 16.067, 15.651], [-2.424, 12.738, 13.82], [-0.793, 10.178, 13.817], [0.767, 7.74, 13.841], [2.41, 5.01, 13.806], [-3.705, 10.172, 13.952], [-2.102, 7.588, 13.895], [-0.43, 5.028, 13.91], [1.088, 2.517, 13.817], [-4.991, 7.642, 13.785], [-3.296, 4.963, 13.792], [-1.78, 2.501, 13.828], [-0.151, 0.006, 13.87], [-2.14, 11.126, 11.626], [-0.535, 8.559, 11.626], [1.07, 5.991, 11.626], [-5.028, 11.126, 11.626], [-3.424, 8.559, 11.626], [-1.819, 5.991, 11.626], [-0.214, 3.424, 11.626], [-6.312, 8.559, 11.626], [-4.707, 5.991, 11.626], [-3.103, 3.424, 11.626], [2.354, 8.559, 11.626], [-3.744, 13.694, 11.626], [-2.247, 12.838, 9.214], [-0.642, 10.271, 9.214], [0.963, 7.703, 9.214], [2.568, 5.135, 9.214], [-3.53, 10.271, 9.214], [-1.926, 7.703, 9.214], [-0.321, 5.135, 9.214], [1.284, 2.568, 9.214], [-4.814, 7.703, 9.214], [-3.21, 5.135, 9.214], [-1.605, 2.568, 9.214], [0.0, 0.0, 9.214], [-2.14, 11.126, 7.057], [-0.535, 8.559, 7.057], [1.07, 5.991, 7.057], [-5.028, 11.126, 7.057], [-3.424, 8.559, 7.057], [-1.819, 5.991, 7.057], [-0.214, 3.424, 7.057], [-6.312, 8.559, 7.057], [-4.707, 5.991, 7.057], [-3.103, 3.424, 7.057], [2.354, 8.559, 7.057], [-3.744, 13.694, 7.057]]}}, {"contact_thickness": "5 planes", "contact_strains": [0.0343, -0.0341], "area_A2": 89.0, "weight": 0.5, "values": {"electron_barrier_eV": 2.331, "hole_barrier_eV": 1.09, "work_function_of_slab_underside_eV": 4.618, "vacuum_level_change_on_adding_sheet_eV": 2.51, "rigid_work_of_separation_J_per_m2": 5.364, "spacing_between_outer_planes_A": 1.794}, "largest_force_eV_per_A": 0.017, "structure_from_learned_potential": {"cell_A": [[3.851, 7.703, 0.0], [-7.703, 7.703, 0.0], [0.0, 0.0, 32.006]], "symbols": ["Bi", "Cl", "Bi", "O", "O", "Cl", "Bi", "Cl", "Bi", "O", "O", "Cl", "Bi", "Cl", "Bi", "O", "O", "Cl", "Bi", "Cl", "Bi", "O", "O", "Cl", "Bi", "Cl", "Bi", "O", "O", "Cl", "Bi", "Cl", "Bi", "O", "O", "Cl", "Ti", "Ti", "Ti", "Ti", "Ti", "Ti", "Ti", "Ti", "Ti", "Ti", "Ti", "Ti", "Ti", "Ti", "Ti", "Ti", "Ti", "Ti", "Ti", "Ti", "Ti", "Ti", "Ti", "Ti", "Ti", "Ti", "Ti", "Ti", "Ti", "Ti", "Ti", "Ti", "Ti", "Ti", "Ti", "Ti", "Ti", "Ti", "Ti", "Ti", "Ti", "Ti", "Ti", "Ti", "Ti", "Ti", "Ti", "Ti", "Ti", "Ti", "Ti", "Ti", "Ti", "Ti", "Ti", "Ti", "Ti", "Ti", "Ti", "Ti"], "positions_A": [[-2.318, 11.23, 23.533], [-0.474, 13.148, 24.792], [-0.533, 13.044, 21.001], [-2.384, 13.202, 22.135], [-0.574, 11.308, 22.185], [-2.13, 11.225, 18.001], [-2.465, 15.165, 23.548], [-0.45, 17.045, 25.006], [-0.486, 17.064, 21.169], [-2.176, 17.054, 22.389], [-0.402, 14.981, 21.993], [-2.566, 14.38, 17.935], [-2.44, 18.984, 23.504], [-0.436, 20.954, 24.819], [-0.393, 21.04, 21.035], [-2.332, 21.071, 21.942], [-0.503, 19.116, 22.048], [-1.386, 18.774, 18.021], [1.437, 7.636, 23.182], [3.508, 9.372, 24.84], [3.468, 9.657, 18.673], [1.467, 9.349, 21.986], [3.495, 7.383, 22.201], [1.208, 6.148, 17.963], [1.477, 11.064, 23.184], [3.398, 13.195, 24.819], [3.411, 13.168, 20.999], [1.42, 12.984, 21.876], [3.528, 11.417, 22.176], [1.822, 13.468, 18.001], [1.515, 15.126, 23.436], [3.265, 17.007, 24.814], [4.372, 17.331, 18.708], [1.241, 17.049, 22.352], [3.261, 14.96, 22.119], [0.265, 16.072, 18.001], [-2.423, 12.764, 16.125], [-0.798, 10.177, 16.166], [0.774, 7.743, 16.198], [2.413, 5.02, 16.156], [-3.682, 10.189, 16.308], [-2.059, 7.599, 16.231], [-0.419, 5.064, 16.26], [1.076, 2.537, 16.16], [-4.972, 7.655, 16.123], [-3.323, 4.963, 16.131], [-1.801, 2.49, 16.226], [-0.14, 0.036, 16.227], [-2.14, 11.126, 13.934], [-0.535, 8.559, 13.934], [1.07, 5.991, 13.934], [-5.028, 11.126, 13.934], [-3.424, 8.559, 13.934], [-1.819, 5.991, 13.934], [-0.214, 3.424, 13.934], [-6.312, 8.559, 13.934], [-4.707, 5.991, 13.934], [-3.103, 3.424, 13.934], [2.354, 8.559, 13.934], [-3.744, 13.694, 13.934], [-2.247, 12.838, 11.571], [-0.642, 10.271, 11.571], [0.963, 7.703, 11.571], [2.568, 5.135, 11.571], [-3.53, 10.271, 11.571], [-1.926, 7.703, 11.571], [-0.321, 5.135, 11.571], [1.284, 2.568, 11.571], [-4.814, 7.703, 11.571], [-3.21, 5.135, 11.571], [-1.605, 2.568, 11.571], [0.0, 0.0, 11.571], [-2.14, 11.126, 9.184], [-0.535, 8.559, 9.184], [1.07, 5.991, 9.184], [-5.028, 11.126, 9.184], [-3.424, 8.559, 9.184], [-1.819, 5.991, 9.184], [-0.214, 3.424, 9.184], [-6.312, 8.559, 9.184], [-4.707, 5.991, 9.184], [-3.103, 3.424, 9.184], [2.354, 8.559, 9.184], [-3.744, 13.694, 9.184], [-2.247, 12.838, 7.0], [-0.642, 10.271, 7.0], [0.963, 7.703, 7.0], [2.568, 5.135, 7.0], [-3.53, 10.271, 7.0], [-1.926, 7.703, 7.0], [-0.321, 5.135, 7.0], [1.284, 2.568, 7.0], [-4.814, 7.703, 7.0], [-3.21, 5.135, 7.0], [-1.605, 2.568, 7.0], [0.0, 0.0, 7.0]]}, "structure_after_dft": {"cell_A": [[3.851, 7.703, 0.0], [-7.703, 7.703, 0.0], [0.0, 0.0, 32.006]], "symbols": ["Bi", "Cl", "Bi", "O", "O", "Cl", "Bi", "Cl", "Bi", "O", "O", "Cl", "Bi", "Cl", "Bi", "O", "O", "Cl", "Bi", "Cl", "Bi", "O", "O", "Cl", "Bi", "Cl", "Bi", "O", "O", "Cl", "Bi", "Cl", "Bi", "O", "O", "Cl", "Ti", "Ti", "Ti", "Ti", "Ti", "Ti", "Ti", "Ti", "Ti", "Ti", "Ti", "Ti", "Ti", "Ti", "Ti", "Ti", "Ti", "Ti", "Ti", "Ti", "Ti", "Ti", "Ti", "Ti", "Ti", "Ti", "Ti", "Ti", "Ti", "Ti", "Ti", "Ti", "Ti", "Ti", "Ti", "Ti", "Ti", "Ti", "Ti", "Ti", "Ti", "Ti", "Ti", "Ti", "Ti", "Ti", "Ti", "Ti", "Ti", "Ti", "Ti", "Ti", "Ti", "Ti", "Ti", "Ti", "Ti", "Ti", "Ti", "Ti"], "positions_A": [[-2.329, 11.234, 23.469], [-0.495, 13.199, 24.723], [-0.522, 13.085, 20.965], [-2.385, 13.219, 22.072], [-0.567, 11.337, 22.108], [-2.104, 11.22, 17.965], [-2.456, 15.181, 23.484], [-0.444, 17.045, 24.912], [-0.485, 17.079, 21.123], [-2.194, 17.08, 22.31], [-0.44, 15.009, 21.974], [-2.578, 14.372, 17.924], [-2.461, 18.996, 23.475], [-0.41, 20.926, 24.753], [-0.412, 21.03, 21.004], [-2.331, 21.02, 21.955], [-0.463, 19.115, 22.029], [-1.359, 18.8, 17.974], [1.452, 7.64, 23.186], [3.518, 9.391, 24.792], [3.48, 9.712, 18.633], [1.457, 9.356, 21.996], [3.476, 7.378, 22.137], [1.262, 6.197, 17.933], [1.455, 11.078, 23.174], [3.394, 13.199, 24.781], [3.413, 13.178, 20.993], [1.414, 13.054, 21.878], [3.49, 11.424, 22.146], [1.857, 13.494, 17.976], [1.522, 15.132, 23.408], [3.25, 17.007, 24.769], [4.381, 17.327, 18.663], [1.26, 17.044, 22.27], [3.297, 14.963, 22.103], [0.263, 16.082, 17.969], [-2.411, 12.752, 16.134], [-0.774, 10.185, 16.13], [0.781, 7.743, 16.161], [2.414, 5.019, 16.132], [-3.686, 10.193, 16.254], [-2.091, 7.594, 16.207], [-0.424, 5.04, 16.23], [1.094, 2.533, 16.135], [-4.981, 7.661, 16.12], [-3.284, 4.965, 16.125], [-1.768, 2.504, 16.143], [-0.146, 0.011, 16.188], [-2.14, 11.126, 13.919], [-0.535, 8.559, 13.919], [1.07, 5.991, 13.919], [-5.028, 11.126, 13.919], [-3.424, 8.559, 13.919], [-1.819, 5.991, 13.919], [-0.214, 3.424, 13.919], [-6.312, 8.559, 13.919], [-4.707, 5.991, 13.919], [-3.103, 3.424, 13.919], [2.354, 8.559, 13.919], [-3.744, 13.694, 13.919], [-2.247, 12.838, 11.605], [-0.642, 10.271, 11.605], [0.963, 7.703, 11.605], [2.568, 5.135, 11.605], [-3.53, 10.271, 11.605], [-1.926, 7.703, 11.605], [-0.321, 5.135, 11.605], [1.284, 2.568, 11.605], [-4.814, 7.703, 11.605], [-3.21, 5.135, 11.605], [-1.605, 2.568, 11.605], [0.0, 0.0, 11.605], [-2.14, 11.126, 9.226], [-0.535, 8.559, 9.226], [1.07, 5.991, 9.226], [-5.028, 11.126, 9.226], [-3.424, 8.559, 9.226], [-1.819, 5.991, 9.226], [-0.214, 3.424, 9.226], [-6.312, 8.559, 9.226], [-4.707, 5.991, 9.226], [-3.103, 3.424, 9.226], [2.354, 8.559, 9.226], [-3.744, 13.694, 9.226], [-2.247, 12.838, 7.068], [-0.642, 10.271, 7.068], [0.963, 7.703, 7.068], [2.568, 5.135, 7.068], [-3.53, 10.271, 7.068], [-1.926, 7.703, 7.068], [-0.321, 5.135, 7.068], [1.284, 2.568, 7.068], [-4.814, 7.703, 7.068], [-3.21, 5.135, 7.068], [-1.605, 2.568, 7.068], [0.0, 0.0, 7.068]]}}], "notes_on_the_results": {"notes": ["a bond in the sheet has changed by over 10%, so the barriers only say where the free sheet's edges would lie"]}, "run_times": ["starting structure from the learned potential PET-MAD, 2 runs (84 to 96 atoms): 99 to 109 s each on 16 vCPUs (AMD EPYC).", "r²SCAN+rVV10 relaxation in our DFT code (84 atoms): 412 s on 16 vCPUs (AMD EPYC).", "r²SCAN+rVV10 single point in our DFT code, 2 runs (84 to 96 atoms): 106 to 193 s each on 60 vCPUs (AMD EPYC, Intel Xeon).", "r²SCAN+rVV10 single points on the whole and its two parts in our DFT code (84 atoms): 265 s on 16 vCPUs (AMD EPYC).", "r²SCAN+rVV10 relaxation in our DFT code (96 atoms): 500 s on 60 vCPUs (Intel Xeon).", "r²SCAN+rVV10 single points on the whole and its two parts in our DFT code (96 atoms): 175 s on 60 vCPUs (AMD EPYC).", "HSE06 run on the free sheet of BiOCl for its spin–orbit shifts, without the coupling, started from r²SCAN, in our DFT code (6 atoms): 737 s on 16 vCPUs (Intel Xeon).", "HSE06 run on the free sheet of BiOCl for its spin–orbit shifts, with the coupling, started from r²SCAN, in our DFT code (6 atoms): 1,462 s on 16 vCPUs (Intel Xeon)."]}